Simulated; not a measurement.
{"material": "rutile TiO₂, as a (101) film strained 50% of the way to the lattice of SnO₂", "wanted": "its permittivity, soft modes and gap, as a capacitor's dielectric", "series": ["rutile TiO₂, as a (hkl) film strained 50% of the way to the lattice of SnO₂: the film's plane changes", "rutile TiO₂, as a (101) film strained 50% of the way to the lattice of an electrode: the electrode changes", "rutile TiO₂, as a (101) film strained towards the lattice of SnO₂: the share of the misfit changes"], "method": "Plane-wave PAW DFT in VASP 6.6.1 (a patched build, r10), at 0 K and without spin, in a neutral periodic cell, Ti₈O₁₆. It has a cutoff of 600 eV, mostly the GW potentials, a correction for Pulay stress, and 16 k-points, moved a quarter of a step off Γ. The learned potential PET-MAD searched for distortions from 33 shaken starts, and PBEsol relaxed its lowest minimum. As that was polar, PBEsol also relaxed three starts with rutile's vibration at (½, ½, ¼) in place of the polar shift, and went on from one that ended lower. Each functional relaxed the atoms and the lattice itself, and went on downhill wherever a vibration at Γ was unstable, alone or with a strain, whose stiffness was taken from the learned potential. So only distortions with this cell's period were tried. The film is a bulk cell with no surfaces, which can stretch and shear out of its plane. Its strain is counted from the stress-free cell's lattice in the same functional, made tetragonal at its own volume, and is positive in tension. The electrode gives only its lattice, which is relaxed in that functional without spin. The misfit is between the two crystals' lattices, each averaged to its ideal phase's symmetry. Force constants are by central differences: along all 69 directions in PBEsol, and along the soft and polar ones (14 in r²SCAN+rVV10 and 17 in the LDA) in the others, with PBEsol's between the rest. Optical permittivities and Born charges are by perturbation theory, which VASP doesn't have for meta-GGAs. So each permittivity that is labelled r²SCAN+rVV10 has that functional's structure and forces, but PBEsol's optical part and Born charges on that structure. For fields of 1 MV/cm, the atoms are relaxed at fixed strain under the field's forces on their zero-field Born charges, with the symmetry that the field leaves. Gaps are on a finer mesh through Γ. A hybrid's is for the r²SCAN+rVV10 structure, as PBEsol's gap there plus the hybrid's change from it on a coarse mesh. The dielectric-dependent hybrid is PBE0 with its share of exact exchange set to 1 over PBEsol's mean optical permittivity there.", "definitions": "Permittivities are relative and at fixed strain, for one domain with classical ions at 0 K, and have no part from moving walls, hopping defects or carriers. a, b and c are the conventional axes of the ideal rutile structure, as this cell deforms them. Where it shears them, values along a, b and c are along the three perpendicular directions that lie nearest to them. A mean is a third of the trace. A numerical range is for every force constant being 0.1 eV/Å² stiffer or softer, and a permittivity is given as over a value where a direction that carries a dipole is too flat to resolve. The permittivity between two fields is the change in electric displacement over the change in field, each applied to the relaxed cell. An axis's soft mode is the lowest transverse vibration that gives at least a tenth of the ions' permittivity along it, or else the one that gives most. Where several give about a tenth, a slight change in the forces can change which that is. Even with no strain, a film's plane can split equal vibrations, and so their share. A negative frequency is an imaginary one. A polar distortion is one that allows a polarisation which the ions on their ideal sites wouldn't, and may be only a dopant's off-centring. Shifts are from the nearest ideal sites, less the anions' mean shift. Their polarisation has no part from the electrons, and includes that of the atoms that move around a dopant or vacancy, which isn't ferroelectricity. Space groups hold within 0.012 Å, and coordinations are Hoppe's effective ones. A cell's framework is the bonds of the cations on Ti's sites, up to 1.3 times each one's mean length. The cell counts as its phase while it keeps most of the ideal framework's bonds, gains few others, and keeps roughly its shape, so it may be tilted, distorted, or rebuilt around a dopant.", "known_errors": ["Against measurements, where the first method is judged by marks that were set beforehand. In these checks alone, a cell with any polar distortion counts as having a 1/ε of 0, since none of the measured crystals is ferroelectric.", "1/ε of rutile, anatase, SnO₂ and GeO₂ at room temperature, in r²SCAN+rVV10, PBEsol and the LDA: 7 values are off by a mean 27%, 31% and 21%, or with signs −23%, −31% and −19% (mark 20%). That misses.", "1/ε of rutile, titanates and BaZrO₃ under 50 K, in r²SCAN+rVV10, PBEsol and the LDA: 6 values are off by a mean 32%, 49% and 31%, or with signs −27%, −49% and −2.7% (mark 20%). That misses.", "1/ε between undoped oxides or their axes, in r²SCAN+rVV10, PBEsol and the LDA: 20 changes are off by 23%, 24% and 26% of their mean size (mark 50%); the sign is right in 20, 20 and 20 of 20 (mark 80%). That passes. Scored again afterwards, with each polar cell's own permittivity: 20 changes are off by 24%, 26% and 26% of their mean size; the sign is right in 20, 19 and 20 of 20.", "Anatase's soft mode under strain, with no measurement on strained rutile, in r²SCAN+rVV10, PBEsol and the LDA: 3 changes are off by 113%, 121% and 62% of their mean size (mark 50%); the sign is right in 3, 3 and 3 of 3 (mark 100%). That misses.", "SrTiO₃'s permittivity between ±1 MV/cm at room temperature, from a fit that is probably extrapolated, and which of two directions in rutile a field lowers more, in r²SCAN+rVV10, PBEsol and the LDA: 1 value is off by 39%, 54% and 17%, or with signs 39%, 54% and 17% (mark 30%); the sign is right in 1, 1 and 1 of 1 (mark 100%). That misses.", "Undoped oxides' soft modes at room temperature, in r²SCAN+rVV10, PBEsol and the LDA: 11 values are off by a mean 17%, 27% and 15%, or with signs −14%, −27% and −9% (mark 15%). That misses.", "Lattice constants from rutile to RuO₂, IrO₂ and SnO₂, in r²SCAN+rVV10, PBEsol and the LDA: 6 changes are off by 10%, 17% and 16% of their mean size (mark 20%); the sign is right in 6, 6 and 6 of 6 (mark 100%). That passes.", "Undoped oxides' lattice constants at room temperature, in r²SCAN+rVV10, PBEsol and the LDA: 12 values are off by a mean 0.2%, 0.3% and 1.2%, or with signs −0.2%, −0.3% and −1.2% (mark 0.5%). That passes.", "Undoped oxides' optical permittivity, which for the first method is PBEsol's on its structure, in r²SCAN+rVV10, PBEsol and the LDA: 7 values are off by a mean 15%, 16% and 15%, or with signs 15%, 16% and 15% (mark 10%). That misses.", "Undoped oxides' gaps, mostly optical ones, in HSE06, the dielectric-dependent hybrid, r²SCAN+rVV10, PBEsol and the LDA: 18 values are off by a mean 8%, 6%, 29%, 42% and 40%, or with signs −2.6%, 3.0%, −29%, −42% and −40% (mark 10%); 11 changes are off by 38%, 20%, 38%, 48% and 43% of their mean size (mark 50%); the sign is right in 10, 11, 10, 9 and 10 of 11 (mark 80%). That passes.", "Undoped rutile TiO₂ is much too soft here. Its permittivity in r²SCAN+rVV10 is about 270 along a and 440 along c, against a measured 90 and 167 at room temperature, and 115 and 251 at 4 K (Samara and Peercy). So it probably turns polar too readily with strain or dopants. In PBEsol even the stress-free crystal distorts, by its vibration at (½, ½, ¼), which the real one doesn't.", "A ferroelectric cell's permittivity is that of one frozen domain. So a dopant or strain that makes it more polar can lower it here, and yet raise it at room temperature, by bringing the Curie point nearer. No such permittivity has a check against measurements.", "A finer k-mesh moved a soft mode's force constant by up to 0.1 eV/Å² in rutile, anatase and SrTiO₃, which is about 3% of a permittivity of 100, and 30% of one of 1,000. Equivalent axes can differ by as much. Four cases were repeated whole on finer meshes, which moved their gaps by under 1%.", "In the first 63 repeats in Quantum ESPRESSO, with other potentials, PBEsol's 1/ε differed by a median 3%. Soft crystals differed more: KTaO₃'s permittivity was about 330 here and 2,500 there, and BaO's 109 and 75.", "The learned potential slightly favours polar forms. Of the first 135 cells that were searched again from another seed, two ended lower, by 1 and 4 meV per formula unit. "], "doubts": ["Some of these results are doubtful; see the notes after them."], "static_permittivity_normal_to_the_film": {"r²SCAN+rVV10": 235, "PBEsol": 257, "LDA": 357}, "static_permittivity_along_a_b_c": {"r²SCAN+rVV10": [190, 172, 400], "PBEsol": [158, 141, 433], "LDA": [297, 218, 760]}, "mean_static_permittivity": {"r²SCAN+rVV10": 254, "PBEsol": 244, "LDA": 424}, "principal_static_permittivities": {"r²SCAN+rVV10": [140, 172, 451], "PBEsol": [121, 141, 471], "LDA": [154, 218, 900]}, "optical_permittivity_along_a_b_c": {"PBEsol on the r²SCAN+rVV10 structure": [6.93, 6.94, 8.68], "PBEsol": [6.73, 6.74, 8.54], "LDA": [7.07, 7.09, 8.84]}, "normal to the film": {"static_permittivity's_numerical_range": {"r²SCAN+rVV10": [219, 253], "PBEsol": [235, 293], "LDA": [314, 419]}, "permittivity_between_fields_of_±1_MV_per_cm": {"r²SCAN+rVV10": 341, "PBEsol": 422, "LDA": 330}, "polarisation_gained_in_each_field_uC_per_cm2": {"r²SCAN+rVV10": [29.99, 30.16], "PBEsol": [37.16, 37.46], "LDA": [29.17, 29.17]}, "energy_stored_in_each_field_J_per_cm3": {"r²SCAN+rVV10": [15.51, 15.54], "PBEsol": [14.13, 14.35], "LDA": [9.24, 9.27]}}, "soft_mode_along_a_b_c_per_cm": {"r²SCAN+rVV10": [88, 81, 88], "PBEsol": [87, 81, 87], "LDA": [67, 79, 67]}, "its_share_of_the_ions'_permittivity": {"r²SCAN+rVV10": [0.58, 0.16, 0.62], "PBEsol": [0.52, 0.13, 0.73], "LDA": [0.67, 0.3, 0.85]}, "the_cell's_lowest_and_highest_optical_vibration_per_cm": {"PBEsol": [24, 772]}, "gap_eV": {"r²SCAN+rVV10": 2.27, "PBEsol": 1.96, "LDA": 1.88, "HSE06": 3.45, "dielectric-dependent hybrid": 3.11}, "dielectric-dependent_hybrid's_share_of_exact_exchange": 0.133, "space_group": {"r²SCAN+rVV10": "P1, barely polar", "PBEsol": "P1, barely polar", "LDA": "P1, barely polar"}, "a_b_c_A": {"r²SCAN+rVV10": [4.659, 4.665, 2.94], "PBEsol": [4.678, 4.681, 2.928], "LDA": [4.627, 4.638, 2.906]}, "angles_deg": {"r²SCAN+rVV10": [90.0, 91.8, 90.0], "PBEsol": [90.0, 91.9, 90.0], "LDA": [90.0, 92.1, 90.0]}, "volume_per_formula_unit_A3": {"r²SCAN+rVV10": 31.94, "PBEsol": 32.04, "LDA": 31.16}, "mean_polar_shift_of_Ti_along_a_b_c_A": {"r²SCAN+rVV10": [0.001, 0.0, -0.001], "PBEsol": [0.002, -0.001, -0.001], "LDA": [0.001, 0.0, -0.001]}, "polarisation_of_the_ions'_shifts_by_formal_charges_uC_per_cm2": {"r²SCAN+rVV10": 0.3, "PBEsol": 0.4, "LDA": 0.3}, "as_a_film": {"normal_along_a_b_c": [0.54, 0.0, 0.84], "electrode's_a_c_A": {"r²SCAN+rVV10": [4.747, 3.201], "PBEsol": [4.769, 3.211], "LDA": [4.724, 3.192]}, "strain_of_a_c_that_sets_the_plane_percent": {"r²SCAN+rVV10": [1.78, 4.24], "PBEsol": [1.91, 4.63], "LDA": [1.9, 4.67]}, "mean_stress_in_the_plane_GPa": {"r²SCAN+rVV10": 7.1, "PBEsol": 6.7, "LDA": 8.0}, "energy_over_the_stress-free_cell_meV_per_formula_unit": {"r²SCAN+rVV10": 33.2, "PBEsol": 33.4, "LDA": 39.4}}, "what_explains_them_in_r²SCAN+rVV10": {"by_element": {"Ti": {"mean_bond_A": 1.959, "shortest_bond_A": 1.881, "coordination": 5.8, "largest_shift_A": 0.12, "mean_PBEsol_born_charge_along_a_b_c_e": [5.83, 5.85, 7.56]}, "O": {"largest_shift_A": 0.02, "mean_PBEsol_born_charge_along_a_b_c_e": [-2.92, -2.93, -3.78]}}, "framework's_bonds": {"ideal": 48, "lost": 0, "new": 0}, "valence_edge": {"over_the_mean_potential_at_the_oxygen_cores_eV": 122.71, "elements'_shares": {"O": 0.95, "Ti": 0.05}}, "conduction_edge": {"over_the_mean_potential_at_the_oxygen_cores_eV": 124.98, "elements'_shares": {"Ti": 0.96}}}, "changes": {"from": "rutile TiO₂, as a (101) film at 0% biaxial strain", "1000 over the static permittivity normal to the film": {"r²SCAN+rVV10": 1.7, "PBEsol": 2.5, "LDA": -0.6, "methods_agree_on_the_sign": "no"}, "1000 over the mean static permittivity": {"r²SCAN+rVV10": 0.8, "PBEsol": 2.0, "LDA": -1.7, "methods_agree_on_the_sign": "no"}, "the permittivity between fields of ±1 MV/cm normal to the film": {"r²SCAN+rVV10": 68.0, "PBEsol": 56.0, "LDA": 92.0, "methods_agree_on_the_sign": "yes"}, "the gap, in eV": {"r²SCAN+rVV10": 0.06, "PBEsol": 0.09, "LDA": 0.04, "HSE06": 0.05, "dielectric-dependent hybrid": 0.11, "methods_agree_on_the_sign": "yes"}}, "r²SCAN+rVV10_structure": {"cell_A": [[4.657, 4.665, -0.136], [4.657, -4.665, -0.136], [-4.64, 0.0, -5.744]], "fractional_positions": {"Ti": "0.3695 0.8914 0.7494; 0.1400 0.6334 0.2507; 0.8803 0.3587 0.7501; 0.2422 0.2645 0.5002; 0.6106 0.1172 0.2501; 0.9838 0.9953 0.0005; 0.7578 0.7350 0.4992; 0.5166 0.5057 0.0003", "O": "0.3759 0.1817 0.7521; 0.3739 0.5678 0.7475; 0.0567 0.7510 0.5024; 0.4433 0.7496 0.4979; 0.1237 0.3181 0.2472; 0.1251 0.9309 0.2515; 0.1925 0.4985 0.9970; 0.8753 0.0685 0.7484; 0.8753 0.6825 0.7530; 0.5568 0.2500 0.5026; 0.9438 0.2498 0.4982; 0.6262 0.4317 0.2523; 0.3073 0.0006 0.0026; 0.6929 0.9996 0.9977; 0.6245 0.8181 0.2477; 0.8060 0.5005 0.0014"}}, "notes_on_the_results": {"doubts": ["In PBEsol a field of 1 MV/cm seems to switch the cell to another polarisation or form, which may even lie slightly lower, so the permittivity between the fields includes that jump, and may not be reversible.", "In r²SCAN+rVV10 and the LDA a vibration is so flat that the space group, and the directions of any tilts or polarisation, aren't settled."]}, "run_times": ["a search with the learned potential PET-MAD, 3 runs (12 to 24 atoms): 35 to 109 s each on 16 vCPUs (AMD EPYC).", "PBEsol relaxation in VASP, 13 runs (12 to 24 atoms): 206 to 1,233 s each on 16 vCPUs (AMD EPYC, Intel Xeon).", "PBEsol forces on displaced atoms in VASP, 22 runs (24 atoms): 512 to 2,113 s each on 16 vCPUs (AMD EPYC, Intel Xeon).", "r²SCAN+rVV10 relaxation in VASP, 3 runs (12 to 24 atoms): 706 to 1,492 s each on 16 vCPUs (AMD EPYC).", "PBEsol permittivity and Born charges by perturbation theory in VASP, 3 runs (24 atoms): 1,226 to 1,465 s each on 16 vCPUs (AMD EPYC).", "r²SCAN+rVV10 forces on displaced atoms in VASP, 10 runs (24 atoms): 730 to 1,053 s each on 16 vCPUs (AMD EPYC, Intel Xeon).", "r²SCAN+rVV10 relaxation under constant forces in VASP, 10 runs (24 atoms): 692 to 1,714 s each on 16 vCPUs (AMD EPYC, Intel Xeon).", "r²SCAN+rVV10 levels on a fine mesh in VASP (24 atoms): 592 s on 16 vCPUs (AMD EPYC).", "PBEsol relaxation under constant forces in VASP, 4 runs (24 atoms): 230 to 1,246 s each on 16 vCPUs (AMD EPYC, Intel Xeon).", "PBEsol levels on a fine mesh in VASP, 3 runs (24 atoms): 231 to 295 s each on 16 vCPUs (AMD EPYC).", "LDA relaxation in VASP, 3 runs (12 to 24 atoms): 508 to 877 s each on 16 vCPUs (AMD EPYC).", "LDA forces on displaced atoms in VASP, 5 runs (24 atoms): 286 to 772 s each on 16 vCPUs (AMD EPYC, Intel Xeon).", "LDA permittivity and Born charges by perturbation theory in VASP (24 atoms): 1,218 s on 16 vCPUs (AMD EPYC).", "LDA relaxation under constant forces in VASP, 3 runs (24 atoms): 396 to 1,225 s each on 16 vCPUs (AMD EPYC).", "LDA levels on a fine mesh in VASP (24 atoms): 281 s on 16 vCPUs (AMD EPYC).", "HSE06 single point in VASP, 2 runs (24 atoms): 621 to 667 s each on 32 vCPUs (AMD EPYC).", "dielectric-dependent hybrid single point in VASP (24 atoms): 520 s on 32 vCPUs (Intel Xeon)."]}